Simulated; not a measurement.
{"step": "Al(N(CH3)3)* → Al* + N(CH3)3*", "face": "NiAl(110)", "about": "Part of a network of reactions for the thermal atomic layer deposition of NiAl on itself. The slab was cut from the crystal at rev-vdW-DF2's lattice (a = 2.881 Å), and is 6.2 Å thick, with its lowest 50% of atoms held and Al and Ni outermost. In rev-vdW-DF2 it had the lowest surface energy of 8 endings of 5 low-index faces that aren't polar, each in its smallest cell, at chemical potentials midway between those of the film's equilibria with its two neighbouring solids. In rev-vdW-DF2's tests of this slab with Cl, CO and an adatom, a finer k-mesh than the energies' moved an energy of adsorption by up to 0.02 eV (1.2%), a wider cell (where the site was the same) by 0.01 eV (1.1%), and more held layers by 0.04 eV (2.9%), where the percentages are of those energies' mean size.", "method": "Plane-wave PAW DFT in our DFT code. rev-vdW-DF2 made the structures and vibrations, from starts that learned potentials proposed, and r²SCAN+rVV10, optB88-vdW and RPBE are single points on those structures. optB88-vdW is close kin to rev-vdW-DF2, so their agreement shows little, and RPBE has no dispersion, so it binds large fragments too weakly. A star marks what is adsorbed. Each fragment is alone in its cell on a clean face, where a film that grows is crowded and rough. Energies are electronic, with no zero-point energy unless they say so. The slab is Al32Ni32, with its lowest 32 atoms held, in a cell of 0.94 nm² by 27.5 Å, with a dipole correction. Its k-mesh is 2×2 shifted for structures and 3×3 for energies, which are extrapolated from a Gaussian smearing of 0.2 eV. Each energy had a search for lower electronic states. rev-vdW-DF2's also tested for a magnet, and the other methods have spin only where it found one. Wavenumbers are with the slab held still, so by the reduced mass the stretch of a bond to one of its atoms is too low, by up to about half where that atom is much the lighter. Reactants and products are each at their lowest found, and apart, from runs that aren't among those timed here. Atoms count as bonded within 1.22 times the sum of their covalent radii plus 0.1 Å, and hollows of different stacking aren't told apart.", "search": "The learned potential PET-MAD began 18 scans and 40 guesses with the bonds half made, and refined the lowest, which it also tried at 24 other places. Another learned potential climbed from 32 copies of the lowest tops. DFT tried 3 of the lowest paths, and a lower one may exist. Moves between sites and conformers are taken to be faster than the step. One calculator jumped between all these structures, which is the likely cause of any warning on its trajectory's energy.", "known_errors": ["Against 15 barriers of small molecules on Ru, Rh, Ir and NiAl, derived from measurements (three are those of functionals that match molecular beams, one of them RPBE), the mean absolute error was 0.41 eV (46% of the mean size) in rev-vdW-DF2, 0.50 (55%) in r²SCAN+rVV10, 0.35 (39%) in optB88-vdW and 0.16 (18%) in RPBE. On average rev-vdW-DF2 put the 7 from the gas 0.56 eV (77%) too low, the 5 splittings on the surface 0.29 eV (31%) too low and the 3 recombinations 0.28 eV (22%) too high. In rev-vdW-DF2, 29 differences between them of over 0.2 eV (0.87 on average) were 58% off, and 86% had the right sign. So rev-vdW-DF2 missed our pass mark (0.2 eV and 25%, with differences under 50% off and 85% right in sign). RPBE met it. Trends between faces are barely tested. No measured case had a halogen, a precursor or a large ligand, or was on Mo or a silicide.", "In all 26 whole reactions that were checked against tabulated enthalpies (of metal halides, carbonyls and RuO₄), all four methods put the way from the gaseous precursor to the film too far uphill, by a mean 1.6 to 1.9 eV a molecule (47% to 57% of the mean size). Their spread doesn't show this error, and how it's shared among the steps is unknown.", "A random 162 steps were searched again on PET-MAD alone, about three times as hard and from another seed. In rev-vdW-DF2 its top was over 0.1 eV lower (about 14% of a typical barrier) in 24, and that much higher in 11. Only 10 of the lower ones were converged saddles that lead to the products, and those were at most 0.5 eV lower.", "As a test of the program alone, VASP made r²SCAN+rVV10 single points on the same structures for 1099 steps of smaller fragments without spin. Its barriers differed from our DFT code's by a mean 0.004 eV (0.6% of their mean size), and by at most 0.03."], "outcome": "The top is a saddle that was converged on DFT's forces, with a negative curvature along its mode. DFT relaxations from its two sides gave the structures before and after it. Those could stop at 0.05 eV/Å, so either may be a shelf and no true minimum.", "top_above_the_reactants_eV": {"rev-vdW-DF2": 0.97, "r²SCAN+rVV10": 1.28, "optB88-vdW": 0.91, "RPBE": 0.9, "range": "0.38 eV, 37% of their mean size (0.37 eV without RPBE)"}, "reaction_energy_eV": {"rev-vdW-DF2": 0.37, "r²SCAN+rVV10": 0.61, "optB88-vdW": 0.32, "RPBE": 0.64, "range": "0.32 eV, 66% of their mean size (0.29 eV without RPBE)", "signs": "agree"}, "rates": {"about": "By transition-state theory, at kT/h over the highest in free energy of the top and the two sides, with no tunnelling, diffusion or count of equivalent paths. Where two fragments meet, a constant is per site, and is to be multiplied by both coverages. The adsorbate's atoms vibrate harmonically on a rigid slab, with imaginary modes and those under 50 cm⁻¹ raised to that, which understates the entropy of what is loosely bound.", "°C": [200, 300, 400], "forward": {"rev-vdW-DF2_zero_point_change_to_the_top_eV": -0.08, "rev-vdW-DF2_prefactor_over_the_top_at_300_°C_per_s": "3.1e+13", "log10_rate_constant_per_s": {"rev-vdW-DF2": [4.0, 5.7, 6.9], "r²SCAN+rVV10": [0.7, 3.0, 4.6], "optB88-vdW": [4.6, 6.2, 7.3], "RPBE": [4.6, 6.2, 7.4], "range": [3.9, 3.2, 2.8], "range_without_RPBE": [3.9, 3.2, 2.7]}}, "backward": {"rev-vdW-DF2_zero_point_change_to_the_top_eV": -0.05, "rev-vdW-DF2_prefactor_over_the_top_at_300_°C_per_s": "4.4e+13", "log10_rate_constant_per_s": {"rev-vdW-DF2": [7.8, 8.9, 9.6], "r²SCAN+rVV10": [7.1, 8.3, 9.1], "optB88-vdW": [7.9, 8.9, 9.7], "RPBE": [11.4, 11.8, 12.1], "range": [4.3, 3.5, 3.0], "range_without_RPBE": [0.8, 0.6, 0.6]}}}, "in_rev-vdW-DF2": {"apart": {"Al(N(CH3)3)*": "Al to 2 Al and 2 Ni", "Al*": "Al to 2 Al and 2 Ni", "N(CH3)3*": "N to 1 Al"}, "along_the_path": {"before": {"eV_against_the_top_on_the_structures_mesh": -0.92, "parting_Al1–N6_Å": 2.03, "bonded": "Al to 2 Al and 2 Ni"}, "top": {"eV_against_the_top_on_the_structures_mesh": 0.0, "parting_Al1–N6_Å": 3.51, "bonded": "Al to 2 Al and 2 Ni"}, "after": {"eV_against_the_top_on_the_structures_mesh": -0.48, "parting_Al1–N6_Å": 4.07, "bonded": "Al to 2 Al and 2 Ni; N to 1 Al"}}, "at_the_top": {"bonds_to_the_slab_Å": {"Al1–Ni(s)": [2.37, 2.4], "Al1–Al(s)": [2.81, 2.84]}, "own_bonds_Å": {"C2–N6": 1.46, "N6–C7": 1.46, "N6–C11": 1.46}, "bader_charge_e": 0.67, "bader_charges_e": {"Al1": 0.71, "C2": 0.32, "N6": -0.97, "C7": 0.33, "C11": 0.33}, "work_function_eV": {"clean": 4.89, "with_it": 4.19}, "d_band_centre_of_the_bonded_atoms_when_clean_eV": -1.53, "largest_move_of_a_slab_atom_Å": 0.11, "wavenumbers_cm-1": "52i 28 44 53 81 82 130 143 235 268 279 294 375 412 417 814 1021 1025 1033 1079 1082 1164 1250 1256 1386 1387 1420 1422 1423 1429 1442 1450 1454 2811 2813 2826 2950 2952 2953 2996 2998 3003", "structure_Å": "Al1 0.00 0.00 1.81; C2 -4.21 -1.22 3.55; H3 -4.77 -1.17 4.51; H4 -4.88 -0.90 2.74; H5 -3.92 -2.27 3.37; N6 -3.02 -0.38 3.57; C7 -3.38 1.03 3.71; H8 -4.02 1.33 2.86; H9 -2.47 1.66 3.69; H10 -3.93 1.23 4.66; C11 -2.12 -0.80 4.63; H12 -1.22 -0.16 4.64; H13 -2.59 -0.73 5.64; H14 -1.80 -1.84 4.47; Al(s) -1.67 1.27 -0.06; Al(s) 1.80 -1.18 -0.05; Ni(s) 0.88 1.22 -0.07; Ni(s) -0.76 -1.15 -0.11"}}, "run_times": ["a search for a fragment's poses with the learned potential PET-MAD (78 atoms): 422 s on 16 vCPUs (AMD EPYC).", "a search for a step's saddles with the learned potential PET-MAD (78 atoms): 737 s on 16 vCPUs (AMD EPYC).", "rev-vdW-DF2 search for a saddle and its ends in our DFT code, with the learned potential PET-MAD choosing the steps, 2 runs (78 atoms): 341 to 657 s each on 16 vCPUs (AMD EPYC).", "rev-vdW-DF2 relaxation of a slab in our DFT code (64 atoms): 23 s on 16 vCPUs (AMD EPYC).", "rev-vdW-DF2 single point on a slab in our DFT code, with a search for lower electronic states, 3 runs (64 to 78 atoms): 13 to 288 s each on 16 vCPUs (AMD EPYC).", "r²SCAN+rVV10 single point on a slab in our DFT code, with a search for lower electronic states, 2 runs (64 to 78 atoms): 83 to 102 s each on 16 vCPUs (AMD EPYC).", "optB88-vdW single point on a slab in our DFT code, with a search for lower electronic states, 2 runs (64 to 78 atoms): 24 to 51 s each on 16 vCPUs (AMD EPYC).", "RPBE single point on a slab in our DFT code, with a search for lower electronic states, 2 runs (64 to 78 atoms): 21 to 28 s each on 16 vCPUs (AMD EPYC).", "searches for saddles and their ends with a learned potential, and not DFT (78 atoms): 37 s on one shared H100.", "rev-vdW-DF2 force constants of an adsorbate by finite differences in our DFT code, 3 runs (78 atoms): 271 to 488 s each on 16 vCPUs (AMD EPYC)."]}